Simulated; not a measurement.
{"formula": "GaGeO3", "space_group": "P-31m", "property": "surface energy and band edges", "of": {"face": "(1 0 -1 1)", "terminations": ["O, with Ge at 0.37 Å beneath it as cut", "O, with O at 1.04 Å beneath it as cut"]}, "method": {"name": "r²SCAN on a slab", "program": "dft"}, "notes": ["The cut parts a slightly buckled plane of atoms, and a face that ends in the whole plane can have very different values.", "The cut breaks 11.1 Ga–O (1.97 Å) and 2.8 Ge–O (1.79 Å) bonds per nm², for the two new faces together.", "The slab's two sides differ, so its energy and stress are their means, and any pair of numbers is in the order of the terminations.", "The slab is bare and stoichiometric. A learned potential (PET-OMat) chose its cut.", "The remaining notes are on the crystal's structure and ground state.", "The gap in r²SCAN is typically 20 to 30% too narrow, by our tests."], "caution": "Some of these results are doubtful; see the notes after them.", "values": {"mean_surface_energy_J_per_m2": null, "ionisation_energy_eV": null, "electron_affinity_eV": null}, "structure": {"cell": {"a": 4.956, "c": 5.845}, "sites": [["Ga", "2c", "1/3", "2/3", 0], ["Ge", "2e", 0, 0, 0.2933], ["O", "6k", 0.3378, 0, 0.1868]], "relaxed_in": "r²SCAN", "starting_structure": "a calculated one from the Alexandria database", "slab": {"atoms": 50, "thickness_A": 17.3, "surface_cell": {"a": 4.96, "b": 7.66, "gamma": 71.1}}}, "ground_state": {"method": "r²SCAN", "program": "dft", "energy_above_hull_meV_per_atom": 44, "magnetic_order": "none"}, "notes_on_the_results": {"notes": ["As cut, the slab has an electric field inside, from a polar cut or from charge that passes between its sides, and it wasn't relaxed. Another termination of this face needn't have one. Such a field tilts a slab's levels, and makes its energy depend on its thickness. So its figures are unreliable, and none is given as a value."], "on_the_method": {"known_error": "None applies, since it gives no value."}}, "run_times": {"this_property": ["The learned potential PET-OMat, first guess at the structure, which DFT may not use (10 atoms): 11 s on 4 vCPUs (Intel Xeon).", "The learned potential PET-OMat, screening and relaxations of candidate slabs, 3 runs (at most 128 atoms): from 68 s (1 face) to 5.2 min (14 faces) on 16 vCPUs, summing to 7.6 min.", "r²SCAN relaxation in a fixed cell, 2 runs (cell with vacuum): 21 s (30 atoms, 16 k-points, 6 steps) and 41 s (50 atoms, 12 k-points, 4 steps) on 4 vCPUs (AMD EPYC).", "r²SCAN relaxation in a fixed cell (30 atoms, 64 k-points, cell with vacuum, 3 steps): 3 s on one H100 GPU.", "r²SCAN relaxation in a fixed cell (30 atoms, 12 k-points, cell with vacuum, 5 steps): 20 s on 16 vCPUs (Intel Xeon).", "r²SCAN single point (30 atoms, 121 k-points, cell with vacuum): 8 s on 16 vCPUs (AMD EPYC).", "r²SCAN single point, 4 runs: from 6 s (10 atoms, 120 k-points) to 38 s (50 atoms, 20 k-points, cell with vacuum) on 4 vCPUs, summing to 80 s.", "r²SCAN relaxation in a fixed cell, 4 runs (cell with vacuum): from 14 s (40 atoms, 64 k-points, 2 steps) to 53 s (50 atoms, 40 k-points, 5 steps) on 16 vCPUs (AMD EPYC), summing to 1.9 min.", "r²SCAN single point, 7 runs: from 14 s (30 atoms, 15 k-points, cell with vacuum) to 1.9 min (50 atoms, 88 k-points, cell with vacuum) on 16 vCPUs (AMD EPYC), summing to 5.2 min.", "r²SCAN single point, 3 runs: from 9 s (10 atoms, 105 k-points) to 12 s (30 atoms, 9 k-points, cell with vacuum) on 4 vCPUs (AMD EPYC), summing to 32 s.", "HSE06 single point with band energies (10 atoms, 81 k-points, bands at 2 k-points): 16 s on 16 vCPUs (Intel Xeon).", "r²SCAN single point with band energies, 2 runs: 3 s (10 atoms, 81 k-points, bands at 1 k-point) and 81 s (50 atoms, 20 k-points, bands at 38 k-points, cell with vacuum) on 4 vCPUs.", "HSE06 single point, 3 runs (30 atoms, cell with vacuum): from 22 s (9 k-points) to 66 s (15 k-points) on 16 vCPUs (AMD EPYC), summing to 2.1 min.", "Together these used 5.0 vCPU-hours and 3 s of an H100.", "These runs were for 4 cuts of its faces together."]}}